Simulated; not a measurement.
{"material": "amorphous Ni₅₀B₃₃Mo₁₇", "nominal_atomic_percent": {"B": 33.0, "Mo": 17.0, "Ni": 50.0}, "how_its_cells_were_made": "The learned potential PET-MAD-S 1.6 cooled 6 melts of about 100 atoms (starting temperature 3000 to 3500 K) at 81 to 96 K/ps, with its pressure corrected to DFT's, to 45% of their starting temperature, and then to 300 K in a few ps. VASP, in r²SCAN at one k-point, without spin, then relaxed each glass's atoms and volume at 0 K. So fast a quench leaves more disorder than a real glass has, and the composition may really crystallise or unmix.", "cell": "Number 1 of 6. One cell's values scatter about the glass's.", "atoms_in_the_cell": {"B": 32, "Mo": 17, "Ni": 49}, "structure": {"method": "A learned potential's quench, relaxed in r²SCAN by VASP.", "cubic_cell_side_angstrom": 9.905, "positions_angstrom": {"B": [[8.14, 3.65, 7.62], [1.87, 6.07, 6.4], [8.07, 3.86, 5.76], [1.33, 4.14, 2.48], [2.49, 9.82, 7.82], [5.53, 5.56, 2.91], [9.46, 0.54, 3.03], [6.65, 9.33, 3.7], [1.31, 0.65, 2.78], [2.61, 2.83, 9.58], [4.99, 7.74, 5.5], [5.0, 3.71, 5.97], [8.27, 0.63, 6.56], [6.16, 8.84, 8.11], [6.9, 0.62, 7.8], [4.05, 2.75, 2.82], [7.91, 3.52, 2.51], [3.56, 5.12, 0.12], [4.05, 2.14, 8.75], [7.89, 7.89, 2.88], [9.63, 7.01, 0.16], [8.62, 9.8, 0.31], [0.24, 5.43, 9.77], [3.95, 8.29, 2.26], [3.01, 8.68, 9.09], [1.17, 2.97, 5.55], [4.28, 0.69, 5.25], [0.84, 2.44, 9.83], [4.9, 1.07, 0.03], [5.67, 5.72, 8.36], [7.31, 3.89, 0.81], [2.5, 7.36, 5.21]], "Mo": [[0.71, 9.09, 9.33], [2.0, 6.97, 0.35], [5.39, 0.87, 2.11], [8.8, 1.58, 8.71], [7.91, 5.53, 9.12], [8.34, 6.11, 6.23], [9.48, 4.05, 3.95], [6.23, 9.62, 5.91], [8.35, 8.64, 7.89], [8.69, 9.14, 4.7], [0.16, 8.42, 2.17], [7.59, 5.72, 2.05], [7.77, 1.85, 4.04], [0.55, 9.81, 6.64], [4.09, 5.93, 6.34], [1.71, 2.09, 7.79], [6.36, 2.72, 9.0]], "Ni": [[0.0, 3.92, 8.54], [4.38, 6.56, 1.42], [2.86, 3.76, 6.22], [4.28, 6.73, 3.9], [4.26, 2.94, 0.73], [6.24, 7.16, 7.0], [2.49, 1.28, 5.66], [0.39, 5.81, 1.99], [6.7, 0.09, 9.73], [4.51, 8.89, 0.43], [6.84, 4.61, 4.42], [9.1, 6.65, 3.91], [6.44, 4.61, 6.95], [2.16, 7.77, 7.52], [5.24, 2.19, 4.49], [2.42, 9.38, 1.67], [4.29, 4.12, 8.31], [3.29, 4.64, 2.22], [2.2, 5.25, 8.19], [6.02, 8.09, 2.16], [0.5, 7.43, 5.79], [7.59, 1.98, 1.23], [0.46, 4.71, 6.34], [0.49, 1.42, 4.44], [0.09, 1.04, 1.15], [3.23, 1.0, 3.42], [6.93, 2.25, 6.48], [1.62, 9.1, 4.32], [3.49, 8.97, 6.05], [6.69, 7.22, 4.48], [5.63, 4.96, 0.32], [6.17, 7.37, 9.48], [4.65, 9.08, 3.96], [4.03, 6.79, 8.81], [4.41, 4.42, 4.26], [9.34, 2.44, 6.35], [4.52, 2.02, 6.8], [1.73, 4.35, 0.48], [7.83, 9.8, 2.22], [8.08, 7.95, 0.66], [5.9, 3.56, 2.42], [2.85, 0.78, 9.71], [1.9, 5.52, 4.43], [2.27, 7.25, 2.87], [0.15, 6.61, 8.07], [2.06, 2.32, 1.7], [9.41, 3.67, 1.11], [4.57, 0.07, 8.16], [2.24, 3.16, 3.92]]}}, "density": {"method": "The volume that VASP's r²SCAN gave after the learned potential's quench.", "known_error": "Against 31 measured amorphous metals it was 3% high on average, and its root-mean-square error in a change was 9%.", "g_per_cm3": 8.29}, "resistivity": {"method": "Calculated by the Kubo–Greenwood formula, in r²SCAN without spin, by our plane-wave PAW DFT code, at 500 eV on a shifted 3×3×3 mesh. The formula's delta function is broadened to a half-width of 0.1 eV at 1/e of its height. The conductivity is averaged over the axes. The structure is VASP's relaxed one, with no thermal motion, so the temperature enters only by the Fermi function. Spin–orbit coupling, localisation beyond the cell, and a real sample's impurities, voids and surfaces are left out.", "known_error": "It narrowly missed our bar on 93 measured amorphous metals with under 40% of Mn, Fe and Co. It was about 10% low on average, and the root-mean-square error of the logarithm was 26% (32% among films), against 53% for one constant. By a split made afterwards, the 71 that are based on transition metals give 21% against 28%, with 83% of clearly different pairs in the right order, where our bar is 85%. All ten that measure over 300 µΩ cm came out at 0.4 to 0.7 of that. Only one of the 93 held nitrogen, and none was a boride or phosphide of an early transition metal.", "at_300_k_microohm_cm": 166.0, "at_other_broadenings_microohm_cm": {"0.05 eV": 167.0, "0.2 eV": 162.0, "0.4 eV": 157.0}, "notes_on_the_results": {"cautions": ["Among the checked alloys that were calculated at 100 to 200 µΩ cm, one constant did as well as this method (22%), so a small difference from another such alloy may not be real."]}}, "density_of_states": {"method": "Our sums over the same levels, in r²SCAN without spin, by our plane-wave PAW DFT code, each broadened by exp(−x²/s²) with s = 0.15 eV, and counting both spins.", "known_error": "It wasn't checked against measurements. A measured Sommerfeld coefficient is larger than the bare one, by the electrons' coupling to vibrations and spins.", "at_the_fermi_level_per_ev_and_atom": 0.6}, "run_times": ["r²SCAN ground state and Kubo–Greenwood sums in our DFT code (98 atoms): 103 s on 16 vCPUs (AMD EPYC)."]}